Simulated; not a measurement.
{"formula": "Li6TlIrO6", "space_group": "R-3m", "property": "relaxed structure and formation energy", "method": {"name": "r²SCAN", "program": "dft", "known_error": "On oxides and halides in our tests, it missed measured formation enthalpies by 0.07 eV per atom and volumes by 1% on average. Its competing phases and elements may have used any of our builds. Put on one zero, their energies agreed within 0.13 meV per atom in nine of ten, but about one magnetic run in fifty ended in another state."}, "notes": ["A learned potential took the relaxation's first steps, and DFT finished it. No distortion of lower symmetry was looked for, except any that an order of spins or orbitals brings, so the crystal may be unstable against one.", "The values with spin–orbit coupling rest on a further run, with no atom moved and the spins started along c. All the others leave it out.", "The hull is built from a list of measured and predicted phases of these elements, in the same method. Most of those were relaxed by a learned potential and then loosely by DFT, which in a few left the potential's cell as it was.", "In our tests the cohesive energies of 22 transition metals missed by 0.4 eV per atom on average, and a compound carries its elements' errors in proportion.", "Without spin–orbit coupling, which lowers free atoms of Tl, Pb, Bi and Po, the cohesive energy is too high.", "The formation energy is relative to bcc Li, hcp Tl, fcc Ir and O₂ molecules.", "Our list of phases has no other structure of this formula, so none was compared.", "Its gap is called direct or indirect in the zone of the magnetic cell, which is twice as large as the crystal's primitive cell and folds its bands.", "The magnetic orders were compared without spin–orbit coupling, which is strong on Ir, and can change which is lowest.", "r²SCAN can choose the wrong magnetic order, or give one to a crystal that really has none."], "caution": "Some of these results are doubtful; see the notes after them.", "structure": {"cell": {"a": 8.204, "c": 7.175}, "sites": [["Li", "18f", 0.3403, 0, 0], ["Tl", "3b", 0, 0, 0.5], ["Ir", "3a", 0, 0, 0], ["O", "18h", 0.1167, 0.8833, 0.1556]], "relaxed_in": "r²SCAN", "before_relaxation": {"source": "a calculated one, made by putting other elements into a structure from the Materials Project or the Crystallography Open Database and relaxing it with the learned potential PET-OMat", "space_group": "R-3m", "cell": {"a": 8.278, "c": 7.257}, "sites": [["Li", "18f", 0.3404, 0, 0], ["Tl", "3b", 0, 0, 0.5], ["Ir", "3a", 0, 0, 0], ["O", "18h", 0.117, 0.883, 0.1553]]}}, "values": {"formation_energy_eV_per_atom": -1.624, "energy_above_hull_meV_per_atom": 32, "cohesive_energy_eV_per_atom": 4.17, "band_gap_eV": 0.28, "gap_is_direct": false, "least_direct_gap_eV": 0.35, "density_g_per_cm3": 6.36, "volume_Å3_per_atom": 9.96, "magnetic_order": "antiferromagnetic", "kind_of_order_is_decided_in_this_method": true, "net_moment_μB_per_formula_unit": 0.0, "formation_energy_with_spin_orbit_eV_per_atom": -1.625, "band_gap_with_spin_orbit_eV": 0.32, "dimensions_of_bonding": 3, "is_polar": false, "nearest_neighbours_Å": {"Li–O": 1.94, "Ir–O": 2.0, "Li–Tl": 2.96}, "neighbours": {"Li": "4 O (2 at 1.94 and 2 at 1.96 Å), 5 Li (2 at 2.39, 1 at 2.62 and 2 at 2.79 Å), 1 Ir at 2.79 Å and 2 Tl at 2.96 Å", "Tl": "12 Li at 2.96 Å and 6 O at 2.98 Å [6 more O at 3.08 Å]", "Ir": "6 O at 2.00 Å [IrO₆ octahedron]", "O": "4 Li (2 at 1.94 and 2 at 1.96 Å), 1 Ir at 2.00 Å and 1 Tl at 2.98 Å"}, "shortest_distances_of_other_pairs_Å": {"Tl–Ir": 3.59}, "lowest_mixture_of_other_formulas": [{"formula": "Li3IrO4", "space_group": "C2/m", "share_of_atoms": 0.571, "formation_energy_eV_per_atom": -1.658, "structure_is_from": "OQMD"}, {"formula": "Li2O", "space_group": "Fm-3m", "share_of_atoms": 0.321, "formation_energy_eV_per_atom": -1.982, "structure_is_from": "the Materials Project"}, {"formula": "Tl2O", "space_group": "R-3m", "share_of_atoms": 0.107, "formation_energy_eV_per_atom": -0.664, "structure_is_from": "the Materials Project"}], "energy_above_that_mixture_meV_per_atom": 32}, "notes_on_the_results": {"notes": ["Through its 4 O, Li shares edges with 3 Li and 1 Ir, and corners with 6 Li (Li–O–Li 92 to 135°), 4 Tl and 2 Ir. Through its 6 O, Tl shares faces with 2 Ir, and corners with 24 Li. Through its 6 O, Ir shares faces with 2 Tl, edges with 6 Li, and corners with 12 Li.", "The starting structure's symmetry leaves electrons in a partly filled degenerate level, so strains that split it were tried too, and led to this state.", "A distortion to a lower symmetry strains the crystal by up to 1.0% and shifts atoms by up to 0.03 Å, which is averaged out in the structure that is given. Before that averaging, Ir has 6 O (2 at 1.95 and 4 at 2.02 Å).", "Spin–orbit coupling changes the gap by at most a third, and on average narrows the direct gaps by under a third of the least one, so the bands are taken not to be inverted by it.", "Without a U, the gap in r²SCAN of a compound with moments on an open d shell can be several times too narrow."]}, "run_times": {"relaxation_and_ground_state": ["The learned potential PET-MAD, first guess at the structure, which DFT may not use (14 atoms): 9 s on 4 vCPUs (Intel Xeon).", "r²SCAN single point, 7 runs (14 atoms): from 4 s (100 k-points, spin-polarised, light settings) to 30 s (350 k-points, spin-polarised, light settings) on 4 vCPUs, summing to 1.9 min.", "r²SCAN single point, 17 runs (spin-polarised): from 6 s (14 atoms, 240 k-points, light settings) to 35 s (56 atoms, 108 k-points, light settings) on 16 vCPUs, summing to 3.6 min.", "r²SCAN relaxation, 5 runs (spin-polarised): from 16 s (14 atoms, 640 k-points, 2 steps) to 32 s (14 atoms, 270 k-points, 10 steps) on 16 vCPUs, summing to 1.8 min.", "r²SCAN single point (28 atoms, 175 k-points, spin-polarised, light settings): 29 s on 16 vCPUs (Intel Xeon).", "r²SCAN single point with band energies, 3 runs (28 atoms, spin-polarised): from 7 s (48 k-points, bands at 15 k-points) to 38 s (168 k-points, bands at 275 k-points) on 16 vCPUs (AMD EPYC), summing to 72 s.", "r²SCAN+SOC single point with band energies, 2 runs (28 atoms, 48 k-points): 28 s (bands at 15 k-points) and 60 s (with a search for the band edges over many further k-points) on 16 vCPUs.", "Together these used 2.4 vCPU-hours."]}}